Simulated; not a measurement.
{"formula": "C16H12FNO3", "space_group": "P-1", "property": "electric field gradients and quadrupole couplings", "method": {"name": "r²SCAN+rVV10", "program": "dft", "known_error": "In our tests on 74 crystals, 83 quadrupole couplings of various elements lay typically 10% from the measured ones, and within 25% four times in five, though small ones can be far off."}, "notes": ["The gradients are for atoms at rest. Vzz is the tensor's principal value of largest size. A coupling is the size of eQVzz/h, for the isotope's tabulated quadrupole moment Q (Stone, IAEA, INDC(NDS)-0833, 2021). A site's number counts its element's sites in the structure's order.", "Our tests had no ²H, and no ¹⁴N in a molecule. Where water or a CH₃, NH₃ or NH₄ group turns, a measured coupling is an average, and can be far smaller.", "The remaining notes are on the crystal's structure and ground state.", "In a crystal of molecules, the gap in r²SCAN+rVV10 was typically 35 to 45% narrower than by G₀W₀ in our tests."], "caution": "Some of these results are doubtful; see the notes after them.", "values": {"sites": {"C1": {"Vzz_1e21_V_per_m2": 2.89, "asymmetry": 0.16}, "C2": {"Vzz_1e21_V_per_m2": -4.72, "asymmetry": 0.62}, "C3": {"Vzz_1e21_V_per_m2": 2.36, "asymmetry": 0.24}, "C4": {"Vzz_1e21_V_per_m2": 2.37, "asymmetry": 0.21}, "C5": {"Vzz_1e21_V_per_m2": 3.27, "asymmetry": 0.05}, "C6": {"Vzz_1e21_V_per_m2": -3.18, "asymmetry": 0.08}, "C7": {"Vzz_1e21_V_per_m2": 2.5, "asymmetry": 0.26}, "C8": {"Vzz_1e21_V_per_m2": 2.57, "asymmetry": 0.08}, "C9": {"Vzz_1e21_V_per_m2": 3.83, "asymmetry": 0.51}, "C10": {"Vzz_1e21_V_per_m2": 1.94, "asymmetry": 0.42}, "C11": {"Vzz_1e21_V_per_m2": 1.72, "asymmetry": 0.73}, "C12": {"Vzz_1e21_V_per_m2": 3.44, "asymmetry": 0.03}, "C13": {"Vzz_1e21_V_per_m2": 2.93, "asymmetry": 0.07}, "C14": {"Vzz_1e21_V_per_m2": 2.75, "asymmetry": 0.25}, "C15": {"Vzz_1e21_V_per_m2": 0.57, "asymmetry": 0.18}, "C16": {"Vzz_1e21_V_per_m2": 4.88, "asymmetry": 0.14}, "H1": {"Vzz_1e21_V_per_m2": 2.85, "asymmetry": 0.18, "isotope": "2H", "quadrupole_coupling_size_MHz": 0.197, "highest_NQR_line_MHz": 0.157}, "H2": {"Vzz_1e21_V_per_m2": 2.85, "asymmetry": 0.06, "isotope": "2H", "quadrupole_coupling_size_MHz": 0.197, "highest_NQR_line_MHz": 0.151}, "H3": {"Vzz_1e21_V_per_m2": 2.92, "asymmetry": 0.06, "isotope": "2H", "quadrupole_coupling_size_MHz": 0.202, "highest_NQR_line_MHz": 0.154}, "H4": {"Vzz_1e21_V_per_m2": 2.85, "asymmetry": 0.07, "isotope": "2H", "quadrupole_coupling_size_MHz": 0.197, "highest_NQR_line_MHz": 0.151}, "H5": {"Vzz_1e21_V_per_m2": 2.78, "asymmetry": 0.07, "isotope": "2H", "quadrupole_coupling_size_MHz": 0.192, "highest_NQR_line_MHz": 0.147}, "H6": {"Vzz_1e21_V_per_m2": 2.92, "asymmetry": 0.06, "isotope": "2H", "quadrupole_coupling_size_MHz": 0.201, "highest_NQR_line_MHz": 0.154}, "H7": {"Vzz_1e21_V_per_m2": 2.84, "asymmetry": 0.07, "isotope": "2H", "quadrupole_coupling_size_MHz": 0.196, "highest_NQR_line_MHz": 0.151}, "H8": {"Vzz_1e21_V_per_m2": 2.69, "asymmetry": 0.05, "isotope": "2H", "quadrupole_coupling_size_MHz": 0.186, "highest_NQR_line_MHz": 0.142}, "H9": {"Vzz_1e21_V_per_m2": 2.65, "asymmetry": 0.06, "isotope": "2H", "quadrupole_coupling_size_MHz": 0.183, "highest_NQR_line_MHz": 0.14}, "H10": {"Vzz_1e21_V_per_m2": 2.92, "asymmetry": 0.03, "isotope": "2H", "quadrupole_coupling_size_MHz": 0.202, "highest_NQR_line_MHz": 0.153}, "H11": {"Vzz_1e21_V_per_m2": 3.48, "asymmetry": 0.16, "isotope": "2H", "quadrupole_coupling_size_MHz": 0.241, "highest_NQR_line_MHz": 0.19}, "H12": {"Vzz_1e21_V_per_m2": 2.88, "asymmetry": 0.06, "isotope": "2H", "quadrupole_coupling_size_MHz": 0.199, "highest_NQR_line_MHz": 0.153}, "O1": {"Vzz_1e21_V_per_m2": -12.6, "asymmetry": 0.56, "isotope": "17O", "quadrupole_coupling_size_MHz": 7.82, "highest_NQR_line_MHz": 2.22}, "O2": {"Vzz_1e21_V_per_m2": -17.7, "asymmetry": 0.25, "isotope": "17O", "quadrupole_coupling_size_MHz": 10.9, "highest_NQR_line_MHz": 3.24}, "O3": {"Vzz_1e21_V_per_m2": 16.9, "asymmetry": 0.97, "isotope": "17O", "quadrupole_coupling_size_MHz": 10.5, "highest_NQR_line_MHz": 2.79}, "N": {"Vzz_1e21_V_per_m2": -6.03, "asymmetry": 0.31, "Vzz_axis": "at 87° to the line to its nearest atom, an H", "isotope": "14N", "quadrupole_coupling_size_MHz": 2.98, "highest_NQR_line_MHz": 2.47}, "F": {"Vzz_1e21_V_per_m2": 27.0, "asymmetry": 0.23}}}, "structure": {"cell": {"a": 6.825, "b": 7.613, "c": 12.561, "alpha": 98, "beta": 103.38, "gamma": 95.52}, "sites": [["C", "2i", 0.0111, 0.112, 0.3225], ["C", "2i", 0.0422, 0.8021, 0.0442], ["C", "2i", 0.069, 0.9609, 0.3665], ["C", "2i", 0.0837, 0.7119, 0.9502], ["C", "2i", 0.0753, 0.3924, 0.1292], ["C", "2i", 0.0846, 0.1608, 0.6215], ["C", "2i", 0.1507, 0.2077, 0.9372], ["C", "2i", 0.1916, 0.8604, 0.707], ["C", "2i", 0.2468, 0.3992, 0.5732], ["C", "2i", 0.2738, 0.4028, 0.1153], ["C", "2i", 0.2889, 0.1349, 0.6492], ["C", "2i", 0.3082, 0.3103, 0.0183], ["C", "2i", 0.344, 0.9842, 0.6917], ["C", "2i", 0.4114, 0.2815, 0.6138], ["C", "2i", 0.4038, 0.6145, 0.3007], ["C", "2i", 0.4481, 0.5069, 0.2008], ["H", "2i", 0.0683, 0.6393, 0.4604], ["H", "2i", 0.0414, 0.4652, 0.2018], ["H", "2i", 0.1284, 0.2101, 0.3121], ["H", "2i", 0.1747, 0.1372, 0.8613], ["H", "2i", 0.2278, 0.9448, 0.3948], ["H", "2i", 0.2366, 0.7218, 0.9391], ["H", "2i", 0.2319, 0.7412, 0.7401], ["H", "2i", 0.2967, 0.7075, 0.2742], ["H", "2i", 0.3264, 0.5227, 0.3426], ["H", "2i", 0.4606, 0.3226, 0.0064], ["H", "2i", 0.4586, 0.6955, 0.5079], ["H", "2i", 0.5016, 0.9604, 0.7116], ["O", "2i", 0.2763, 0.5366, 0.5339], ["O", "2i", 0.3766, 0.4961, 0.8071], ["O", "2i", 0.4729, 0.2065, 0.5183], ["N", "2i", 0.0654, 0.3196, 0.5777], ["F", "2i", 0.1979, 0.9017, 0.1218]], "relaxed_in": "r²SCAN+rVV10", "starting_structure": "a measured one from the Crystallography Open Database"}, "ground_state": {"method": "r²SCAN+rVV10", "program": "dft", "energy_above_hull_meV_per_atom": 240, "magnetic_order": "none"}, "notes_on_the_results": {"notes": ["By Löwdin's projections, N's p orbital along the axis of Vzz holds 1.55 electrons, and the two across it 1.25 each on average. These counts move charge from anions to cations, so they compare only between sites with like neighbours, and to about 0.03 electron. In our tests such counts followed large changes of a gradient, but not always those of about 10%.", "Where the asymmetry is near 1, Vzz's sign and axis say little."]}, "run_times": {"this_property": ["r²SCAN+rVV10 single point with electric field gradients (66 atoms, 72 k-points): 30 s on 16 vCPUs (AMD EPYC).", "r²SCAN+rVV10 single point (66 atoms, 72 k-points): 45 s on 16 vCPUs (AMD EPYC).", "Together these used 20 vCPU-minutes."]}}